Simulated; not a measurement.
{"formula": "La2Co2Si", "space_group": "C2/c", "property": "optical response and colour of a metal", "method": {"name": "r²SCAN", "program": "dft", "known_error": "In our tests on 21 metals, its reflectance near 633 nm missed the measured one by 4 percentage points in the median, but by 19 to 28 in copper, TiN and AuAl₂, and in an earlier test by 38 in VN."}, "notes": ["The spectrum is that of independent particles, without local fields or spin–orbit coupling. The free electrons' damping isn't calculated, but taken as 0.1 eV. The transitions between bands are smeared by 0.1 eV, and their lifetimes, which would smooth peaks and dips, are left out.", "A reflectance is a flat surface's at normal incidence, and the colour is that of its mirror reflection in daylight. They and ε are means over polarisations. The film is free-standing and has that mean ε, and the sunlight is AM1.5G. The sphere is far smaller than the wavelength, and a value for a range is a mean over photon energy.", "r²SCAN misplaces the f levels of La, so the transitions from or to them are unreliable.", "The lowest plasmon is taken as the first energy at which ε₁ rises through zero with an ε₂ under 2, or under 5 if that zero is sharp. The strongest peak of energy loss can lie far higher. Over 8 eV ε₁ often grazes zero, so the plasmon can be many eV wide, and another zero could have counted. Its energy hasn't been tested against measurement.", "The remaining notes are on the crystal's structure and ground state.", "r²SCAN puts the magnetic metals Cr, Fe and Co too low in energy beside many of their compounds, so one that has been made can seem unstable, most of all where that element is among its competing phases."], "caution": "The crystal's structure or ground state is in some doubt; see the notes after the results.", "structure": {"cell": {"a": 9.579, "b": 5.852, "c": 7.411, "beta": 109.06}, "sites": [["La", "8f", 0.1536, 0.1365, 0.163], ["Co", "8f", 0.1137, 0.3633, 0.5159], ["Si", "4e", 0, 0.6031, 0.25]], "relaxed_in": "r²SCAN", "starting_structure": "a guess, made by putting other elements into a known structure and scaling its cell"}, "values": {"unscreened_plasma_energy_of_free_electrons_eV": 1.51, "least_unscreened_plasma_energy_over_polarisations_eV": 1.26, "polarisation_of_plasmon_and_onset": "in the direction in which the crystal conducts best", "lowest_plasmon_eV": 13.28, "interband_onset_eV": null, "reflectance_percent": {"450 nm": 56, "550 nm": 59, "633 nm": 59, "650 nm": 58}, "permittivity_at_633_nm": {"ε1": 1.4, "ε2": 29}, "interband_ε2": {"0.5 eV": 59, "0.75 eV": 47, "1 eV": 46, "1.25 eV": 37, "1.5 eV": 35, "2 eV": 29, "3 eV": 15, "5 eV": 7.7}, "colour_CIELAB": {"L*": 81, "a*": -1, "b*": 2, "C*": 3}, "sunlight_absorbed_by_an_opaque_piece_percent": 41, "daylight_through_a_10_nm_film_percent": 16, "width_of_hyperbolic_range_eV": 0.0, "absorption_of_a_small_sphere_in_water_um2_per_um3": {"400 to 700 nm": 13, "700 to 1350 nm": 3.7}, "mean_interband_ε2_from_800_to_2500_nm": 43}, "ground_state": {"method": "r²SCAN", "program": "dft", "energy_above_hull_meV_per_atom": 136, "magnetic_order": "none"}, "notes_on_the_results": {"notes": ["The free electrons' plasma energy is 1.51 eV (1.9 along c, 1.3 perpendicular to the bc plane and 1.3 along b). The plasmon is given for light polarised in the direction in which the crystal conducts best. That polarisation's ε₁ first rises through zero at 0.10 eV, but with an ε₂ of 241 that is too damped to count as a plasmon. The lowest zero that is sharp, or has little loss, is the plasmon at 13.28 eV.", "For light polarised in the direction in which the crystal conducts best, the ε₂ of the transitions between bands is already over 1 at 0.3 eV, the lowest energy that is looked at, so no onset is given. A clear window, in which it stays under 1 just above the plasmon, is looked for only where the plasmon lies under 5 eV.", "At 633 nm, depending on the polarisation, the reflectance runs from 56 to 62%, a contrast of 6 points.", "The absorption of a small sphere of it in water has no strong, clear peak between 0.5 and 5 eV, but rises to 70 μm² per μm³ by 5 eV. The sphere's plasmon needs ε₁ near −3.5 and a small ε₂.", "From 1.52 eV to 1.78 eV, ε₁ is negative for one polarisation and positive for another, and that is the widest of several such stretches. But to count as hyperbolic it has to be larger in size than ε₂ in both, and no such range is 0.05 eV wide. Within that stretch it comes nearest at 1.64 eV, where ε is −0.87 + 34i at 6° from c and 8.6 + 35i nearly perpendicular to the bc plane.", "The remaining notes are on the crystal's structure and ground state.", "Another structure of this formula, one from Alexandria in space group R-3m, lies 43 meV per atom below the crystal."]}, "run_times": {"this_property": ["r²SCAN single point with independent-particle optics (10 atoms, 320 k-points, 80-point k-mesh for the optics, 186 bands, k·p interpolation between the k-points): 28 s on 16 vCPUs (AMD EPYC)."]}}